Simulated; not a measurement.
{"formula": "Fr2NaGdF6", "space_group": "Fm-3m", "property": "relaxed structure and formation energy", "method": {"name": "r²SCAN", "program": "dft", "known_error": "On oxides and halides in our tests, it missed measured formation enthalpies by 0.07 eV per atom and volumes by 1% on average."}, "notes": ["DFT took every step of the relaxation. No distortion of lower symmetry was looked for, except any that an order of spins or orbitals brings, so the crystal may be unstable against one.", "The values with spin–orbit coupling rest on a further run, with no atom moved and the spins started along c. All the others leave it out.", "The hull is built from a list of measured and predicted phases of these elements, in the same method. Most of those were relaxed by a learned potential and then loosely by DFT, which in a few left the potential's cell as it was.", "Our list of phases has no other structure of this formula, so none was compared.", "Nearly all the compounds of Fr from which the hull is built are copies of like elements' compounds, so a missing competing phase is likelier than usual.", "Francium has no stable isotope, so this crystal is radioactive.", "The gap of a halide in r²SCAN is typically 25 to 35% too narrow, by our tests.", "With spin–orbit coupling a gap in r²SCAN is usually too narrow, so it needn't be nearer the real one than the gap without.", "r²SCAN can choose the wrong magnetic order, or give one to a crystal that really has none."], "caution": "Some of these results are doubtful; see the notes after them.", "structure": {"cell": {"a": 9.194}, "sites": [["Fr", "8c", 0.25, 0.25, 0.25], ["Na", "4a", 0, 0, 0], ["Gd", "4b", 0.5, 0.5, 0.5], ["F", "24e", 0.2578, 0, 0]], "relaxed_in": "r²SCAN", "before_relaxation": {"source": "a guess, made by putting other elements into another crystal's structure, with its cell estimated from like compounds, by learned potentials and a fit to DFT's volumes", "space_group": "Fm-3m", "cell": {"a": 9.19}, "sites": [["Fr", "8c", 0.25, 0.25, 0.25], ["Na", "4a", 0, 0, 0], ["Gd", "4b", 0.5, 0.5, 0.5], ["F", "24e", 0.2553, 0, 0]]}}, "values": {"formation_energy_eV_per_atom": -3.511, "energy_above_hull_meV_per_atom": 0, "band_gap_eV": 6.25, "gap_is_direct": false, "least_direct_gap_eV": 6.74, "density_g_per_cm3": 6.33, "volume_Å3_per_atom": 19.43, "magnetic_order": "ferromagnetic", "kind_of_order_is_decided_in_this_method": false, "net_moment_μB_per_formula_unit": 7.0, "formation_energy_with_spin_orbit_eV_per_atom": -3.511, "band_gap_with_spin_orbit_eV": 6.0, "dimensions_of_bonding": 3, "is_polar": false, "nearest_neighbours_Å": {"Gd–F": 2.23, "Na–F": 2.37, "Fr–F": 3.25}, "neighbours": {"Fr": "12 F at 3.25 Å [FrF₁₂ cuboctahedron]", "Na": "6 F at 2.37 Å [NaF₆ octahedron]", "Gd": "6 F at 2.23 Å [GdF₆ octahedron]", "F": "1 Gd at 2.23 Å, 1 Na at 2.37 Å and 4 Fr at 3.25 Å"}, "shortest_distances_of_other_pairs_Å": {"Fr–Na": 3.98, "Fr–Gd": 3.98}, "lowest_mixture_of_other_formulas": [{"formula": "Fr3GdF6", "space_group": "P2_1/c", "share_of_atoms": 0.667, "formation_energy_eV_per_atom": -3.462, "structure_is_by_analogy": true}, {"formula": "NaGdF4", "space_group": "P3", "share_of_atoms": 0.2, "formation_energy_eV_per_atom": -3.957, "structure_is_by_analogy": true}, {"formula": "NaF", "space_group": "Fm-3m", "share_of_atoms": 0.133, "formation_energy_eV_per_atom": -2.951, "structure_is_from": "the Materials Project"}], "energy_above_that_mixture_meV_per_atom": -18}, "notes_on_the_results": {"notes": ["The lowest orders that were compared lie within 1 meV per magnetic atom of each other, so in this method the crystal would order only below about 10 K, if at all, unless other pairs of spins couple more strongly.", "Through its 6 F, Na shares corners with 6 Gd. Through its 6 F, Gd shares corners with 6 Na. That count leaves out Fr.", "The formation energy is relative to bcc Fr (a calculated form, as the solid has never been made), bcc Na, ferromagnetic hcp Gd and F₂ molecules.", "The relaxed crystal is itself among the listed phases, one built by analogy with a form of Cs₂NaSmF₆.", "The magnetic order is undecided, since the lowest states are too close to rank with confidence.", "The band gap runs from the top of the valence bands at Γ in the majority spin to the bottom of the conduction bands at Γ in the other. The least direct gap within one spin lies at Γ."]}, "run_times": {"relaxation_and_ground_state": ["r²SCAN single point, 5 runs (spin-polarised): from 8 s (10 atoms, 4×4×4 k-mesh, light settings) to 24 s (10 atoms, 4×4×4 k-mesh) on 4 vCPUs, summing to 80 s.", "r²SCAN single point (20 atoms, 108 k-points, spin-polarised): 51 s on 16 vCPUs (Intel Xeon).", "r²SCAN relaxation (10 atoms, 4×4×4 k-mesh, spin-polarised, 5 steps): 82 s on 4 vCPUs (Intel Xeon).", "r²SCAN single point with band energies, 3 runs (10 atoms, spin-polarised): from 9 s (3×3×3 k-mesh, bands at 12 k-points) to 39 s (6×6×6 k-mesh, bands at 33 k-points) on 4 vCPUs, summing to 80 s.", "r²SCAN+SOC single point with band energies (10 atoms, 3×3×3 k-mesh, bands at 12 k-points): 58 s on 4 vCPUs (AMD EPYC).", "r²SCAN+SOC single point with band energies (10 atoms, 3×3×3 k-mesh, with a search for the band edges over many further k-points): 34 s on 16 vCPUs (AMD EPYC).", "Together these used 43 vCPU-minutes."]}}